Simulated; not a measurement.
{"formula": "Cu2ScInO4", "space_group": "P-3m1", "property": "point defect", "of": {"defect": "Sc on Cu's site"}, "method": {"name": "r²SCAN supercell at one k-point, searched from several starting structures in PBEsol, relaxed in VASP, given its energies by single points in our DFT code, corrected for its size, and set against HSE06's band edges", "program": "VASP 6.6.1 for the supercells' structures, with our DFT code for their energies, our DFT code for the band edges and the permittivity, and pydefect 0.10.1 for the correction", "known_error": "This sort of defect wasn't checked systematically, but donors' levels deeper than 0.1 eV were 0.4 eV from measured ones on average, and anion vacancies' 0.6 eV; formation energies were 0.5 eV off for Schottky and Frenkel pairs, nearly all in halides, and a like calculation of neutral oxygen vacancies was 0.8 eV off. All those tests but the oxygen vacancies' had VASP's energies for the supercells, and not our DFT code's. The cells weren't relaxed again in our DFT code, which would usually change the energies only slightly."}, "notes": ["Charges from +2 to 0 were calculated, in a supercell of 72 atoms whose images lie 9.8 Å apart. There, at one mean-value k-point, away from Γ, VASP relaxed eleven defect structures with PBEsol, and then, with r²SCAN, the best at each charge that the defect held. A relaxation stops, often at its first step in the second functional, once it is predicted to gain under 4 meV more in the first or 8 meV in the second, and that gain is counted. One that runs out of steps may have up to 50 meV left. The size correction (after Kumagai and Oba) uses a static permittivity of 7.3 to 12.2 by axis.", "Where Sc has a partly filled d or f shell, its levels are less sure, since r²SCAN misplaces such a shell.", "O₂ is taken as no richer than at 1000 K and 1 bar, and all else is at 0 K.", "Only the nearest neighbours are listed, so longer bonds may be left out.", "The remaining notes are on the crystal's structure and ground state.", "r²SCAN binds monovalent Cu in oxides too weakly against divalent Cu and the metal, by about 0.1 eV for each Cu atom in our test against measurement. So it makes Cu₂O unstable against CuO and Cu, though the real one is stable.", "r²SCAN puts Cu's and Ag's filled d levels too high, so such a compound's gap is typically 0.8 to 1.5 eV too narrow, and can close."], "caution": "Some of these results are doubtful; see the notes after them.", "structure": {"cell": {"a": 3.26, "c": 11.46}, "sites": [["Cu", "2d", "1/3", "2/3", 0.2455], ["Sc", "1a", 0, 0, 0], ["In", "1b", 0, 0, 0.5], ["O", "2d", "1/3", "2/3", 0.0871], ["O", "2d", "1/3", "2/3", 0.4056]], "relaxed_in": "r²SCAN", "starting_structure": "a calculated one from the Open Quantum Materials Database"}, "values": {"host_band_gap_eV": 2.11, "stable_charges": [2, 1], "further_charges_may_be_stable": true, "transition_levels": [{"charges": "+2/+1", "above_valence_band_eV": null, "below_conduction_band_eV": null}], "formation_energy_with_fermi_level_at_valence_band_top_eV": {"+2": 1.71, "+1": null}, "formation_energy_with_fermi_level_in_mid_gap_eV": 3.82, "growth_for_these_energies": {"favours_the_defect": "most", "chemical_potentials_from_elements_at_0_K_eV": {"Sc": -7.33, "Cu": 0.0}, "in_equilibrium_with": ["the phases into which the crystal would decompose, in its place", "elemental Cu", "solid CuO from the Materials Project", "solid Sc₂O₃ from the Materials Project"]}}, "ground_state": {"method": "r²SCAN", "program": "our DFT code", "energy_above_hull_meV_per_atom": 19, "magnetic_order": "none"}, "notes_on_the_results": {"notes": ["Aligned by the mean electrostatic potential, HSE06's valence-band top lies 0.74 eV below r²SCAN's, and its conduction-band bottom 0.28 eV above r²SCAN's, whose gap is 1.09 eV with the supercell's settings. Unless it is said below, a deep level stays put while those edges move, so its depth changes by that edge's shift.", "The formation energies and levels are from single points in our DFT code with r²SCAN, at the same k-point, on the structures that VASP relaxed: the perfect cell's and the defect's at charges of +2 and 0. The elements' energies are our DFT code's too, as the chemical potentials are. The structures, the spins, the orbitals that decide which states count and the band masses are VASP's. So are r²SCAN's own gap and band edges above.", "The level (+2/+1) isn't settled: at a charge of +1, no state was found that holds its electron, but with a calculated band mass of 0.52 free-electron masses that would be bound too tightly for a hydrogen-like model. It isn't known whether the defect can turn negative.", "At a charge of +2, it has 3 O at 1.93 to 2.28 Å, where Cu had 2 O at 1.82 Å, and lies 1.2 Å off the site.", "At a charge of 0 it or the atoms near it can rearrange, but the best such structure that was found misses being stable by 0.74 eV where it comes nearest: it has 2 O at 1.96 Å, where Cu had 2 O at 1.82 Å.", "These energies put the crystal 19 meV per atom above its competing phases of other formulas, which is within the functional's error, so it is taken as level with them, which narrows the chemical potentials' range or fixes them.", "These further numbers aren't settled. With a calculated band mass of 0.52 free-electron masses, a hydrogen-like model would bind the electron at a charge of +1 by roughly 0.27 eV, though it doesn't hold for so tight an orbit.", "Whether a charge more negative than +1 is stable isn't known, since that turns on an energy that this method can't give.", "These numbers aren't settled, and are only for information. With the Fermi level at the valence-band top, the formation energy came out at 3.57 eV or less at a charge of +1 and 5.62 eV or less at 0. A bound isn't a run's energy, but that of the next charge with a weakly bound carrier added."]}, "run_times": {"this_property": ["Our DFT code, r²SCAN single point (8 atoms, 98 k-points): 5 s on 4 vCPUs (Intel Xeon).", "Our DFT code, HSE06 single point with band energies (8 atoms, 192 k-points, bands at 4 k-points): 53 s on 16 vCPUs (Intel Xeon).", "Our DFT code, r²SCAN single point with band energies (8 atoms, 225 k-points, bands at 4 k-points): 4 s on 4 vCPUs (Intel Xeon).", "Our DFT code, r²SCAN DFPT Γ-point phonons, permittivity and Born charges with their ground state (8 atoms, 192 k-points, further k-points of its own for the field's response): 23 s on 16 vCPUs (AMD EPYC).", "pydefect, finite-size charge corrections, 7 runs: 2 s each on 4 vCPUs (Intel Xeon), summing to 14 s.", "Our DFT code, r²SCAN single point, 3 runs (72 atoms, 1 k-point): from 52 s to 81 s on 4 vCPUs (Intel Xeon), summing to 3.3 min.", "Its runs, timed or not, include those on the perfect crystal, and any on an element, but not those behind its hull of competing phases."]}}